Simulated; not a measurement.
{"formula": "Ti3VN4", "space_group": "Pm-3m", "property": "surface energy and work function", "of": {"face": "(1 1 0)", "terminations": ["Ti2N2, with TiVN2 at 1.49 Å beneath it as cut", "TiVN2, with Ti2N2 at 1.49 Å beneath it as cut"]}, "method": {"name": "r²SCAN on a slab", "program": "dft", "known_error": "In our r²SCAN tests on four faces of Fe and Ni, work functions were 0.25 to 1.0 eV too low, and Fe's mean surface energy matched measurement; other magnets' are untested."}, "notes": ["Those differ slightly, which adds to the error of any difference between the runs, and can by itself fail a check.", "The slab was started in the crystal's magnetic order, and no other was tried at the face.", "The surface stress is rough: in our test on one face of a metal, it went from 0.8 to 1.9 N/m with the mesh and the thickness.", "The moments are sizes, for each element's outermost atoms, however deep those lie. Each is within a sphere whose radius is about 0.4 of its atom's shortest bond, so a change in that bond at the face changes the value by that alone.", "The cut breaks 23.8 Ti–N (2.11 Å), 23.8 Ti–Ti (2.98 Å), 23.8 Ti–V (2.98 Å) and 7.9 V–N (2.11 Å) bonds per nm², for the two new faces together.", "The slab's two sides differ, so its energy and stress are their means, and any pair of numbers is in the order of the terminations.", "The slab is bare and stoichiometric. A learned potential (PET-OMat) chose its cut and starting positions, from which r²SCAN relaxed it, with its middle held. A reconstruction may have been missed, and no other thickness was tried.", "The remaining notes are on the crystal's structure and ground state.", "r²SCAN can give a metal moments that are too large, or that the real one lacks, and can choose the wrong order."], "values": {"mean_surface_energy_J_per_m2": 2.96, "work_function_eV": [3.22, 3.28], "mean_tensile_surface_stress_averaged_over_directions_N_per_m": 1.8, "outer_atoms_move_out_from_slab_middle_A": [{"Ti": -0.17, "N": -0.02}, {"Ti": -0.15, "V": -0.2, "N": -0.05}], "moment_within_spheres_of_topmost_atoms_μB": [{"V": 1.23}, {"V": 1.51}], "their_moment_within_spheres_in_the_crystal_μB": [{"V": 1.53}, {"V": 1.53}]}, "structure": {"cell": {"a": 4.22}, "sites": [["Ti", "3c", 0, 0.5, 0.5], ["V", "1a", 0, 0, 0], ["N", "1b", 0.5, 0.5, 0.5], ["N", "3d", 0.5, 0, 0]], "relaxed_in": "r²SCAN", "starting_structure": "an ordered model of a disordered alloy, made by putting other elements into a structure from the Materials Project or the Crystallography Open Database and relaxing it with the learned potential PET-OMat", "slab": {"atoms": 64, "thickness_A": 11.9, "surface_cell": {"a": 5.97, "b": 8.44, "gamma": 90.0}}}, "ground_state": {"method": "r²SCAN", "program": "dft", "energy_above_hull_meV_per_atom": 1, "magnetic_order": "antiferromagnetic"}, "run_times": {"this_property": ["The learned potential PET-OMat, first guess at the structure, which DFT may not use (16 atoms): 8 s on 4 vCPUs (Intel Xeon).", "The learned potential PET-OMat, screening and relaxations of candidate slabs, 4 runs: from 28 s (at most 96 atoms, 1 face) to 70 s (at most 162 atoms, 2 faces) on 16 vCPUs, summing to 3.0 min.", "r²SCAN relaxation in a fixed cell, 4 runs (spin-polarised, cell with vacuum): from 41 s (48 atoms, 49 k-points, 5 steps) to 8.8 min (96 atoms, 25 k-points, 7 steps) on 16 vCPUs (AMD EPYC), summing to 20 min.", "r²SCAN single point, 5 runs (spin-polarised): from 28 s (16 atoms, 1,715 k-points) to 1.8 min (64 atoms, 70 k-points, cell with vacuum) on 16 vCPUs (AMD EPYC), summing to 5.6 min.", "r²SCAN single point, 2 runs (96 atoms, 49 k-points, spin-polarised, cell with vacuum): 54 to 65 min each on 16 vCPUs (AMD EPYC).", "Together these used 39 vCPU-hours.", "These runs were for 4 cuts of its faces together."]}}